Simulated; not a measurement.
{"series": "AlN with n In on cation sites, in a cell of 48 formula units, as a film at -1% strain", "what_changes": "the number n", "about": "These values are gathered from the members' own records, and the series may have further members that aren't given here. A pair of members is compared in the methods that have both. The methods disagree on it if two put it in opposite orders, each by more than any stated margin, and it's otherwise too close to tell if one is within that margin. Signs are counted likewise. A percentage is null where the mean size is within the margin. Agreement between methods doesn't show that they're right.", "quantities": [{"quantity": "the wurtzite phase's gap, in eV", "methods_and_checks": ["DFT, from structures that the learned potential PET-MAD proposed. Each semilocal functional has its own relaxations, and any other method is a single point on those of r²SCAN+rVV10. A film is a bulk cell, strained from its own composition's stress-free wurtzite phase. The gap counts a defect's level. The nearest checks against measurements follow. The HSE06 gap, against AlScN, AlBN, AlYN and ZnMgO films: 12% off on 13 values (mark 10%); the changes are 39% off; 7 of 8 go the right way. This missed our marks."], "members": [{"member": "n = 0 (Al48N48)", "r²SCAN+rVV10": 5.11, "r²SCAN": 5.12, "PBEsol": 4.32, "LDA": 4.63, "HSE06": 5.85, "G₀W₀@r²SCAN": 6.65}, {"member": "n = 4 (Al44In4N48)", "r²SCAN+rVV10": 4.15, "r²SCAN": 4.16, "PBEsol": 3.5, "LDA": 3.74, "HSE06": 4.94}, {"member": "n = 8 (Al40In8N48)", "r²SCAN+rVV10": 3.46, "r²SCAN": 3.47, "PBEsol": 2.88, "LDA": 3.09, "HSE06": 4.26}, {"member": "n = 16 (Al32In16N48)", "r²SCAN+rVV10": 2.46, "r²SCAN": 2.47, "PBEsol": 1.98, "LDA": 2.15, "HSE06": 3.25}], "agreement": {"margin": 0.03, "all methods": {"on_each_member's_sign": {"agree": 4, "disagree": 0}, "on_each_pair's_order": {"agree": 6, "disagree": 0}}, "r²SCAN against r²SCAN+rVV10": {"on_each_member's_sign": {"agree": 4, "disagree": 0}, "on_each_pair's_order": {"agree": 6, "disagree": 0}, "mean_difference": 0.01, "mean_absolute_difference_as_percent_of_the_mean_size": 0.3, "mean_absolute_difference_in_changes_between_members_as_percent_of_their_mean_size": 0.0}, "PBEsol against r²SCAN+rVV10": {"on_each_member's_sign": {"agree": 4, "disagree": 0}, "on_each_pair's_order": {"agree": 6, "disagree": 0}, "mean_difference": -0.625, "mean_absolute_difference_as_percent_of_the_mean_size": 16.5, "mean_absolute_difference_in_changes_between_members_as_percent_of_their_mean_size": 11.6}, "LDA against r²SCAN+rVV10": {"on_each_member's_sign": {"agree": 4, "disagree": 0}, "on_each_pair's_order": {"agree": 6, "disagree": 0}, "mean_difference": -0.393, "mean_absolute_difference_as_percent_of_the_mean_size": 10.3, "mean_absolute_difference_in_changes_between_members_as_percent_of_their_mean_size": 6.4}, "HSE06 against r²SCAN+rVV10": {"on_each_member's_sign": {"agree": 4, "disagree": 0}, "on_each_pair's_order": {"agree": 6, "disagree": 0}, "mean_difference": 0.78, "mean_absolute_difference_as_percent_of_the_mean_size": 20.6, "mean_absolute_difference_in_changes_between_members_as_percent_of_their_mean_size": 2.1}}}, {"quantity": "the barrier to uniform reversal by the layered hexagonal structure, in meV per formula unit", "methods_and_checks": ["DFT, from structures that the learned potential PET-MAD proposed. Each semilocal functional has its own relaxations, and any other method is a single point on those of r²SCAN+rVV10. A film is a bulk cell, strained from its own composition's stress-free wurtzite phase. A barrier is its top over the starting state, so it leaves out the larger climb from any lower structure on the way. Barriers have no measured values. The nearest checks against measurements follow, for r²SCAN+rVV10. The steepest slope of a uniform reversal's energy against its polarisation, in stress-free cells, against alloy films' coercive fields: 4.0 times as large on 9 values (mark 50%). This missed our marks. In clamped AlScN it's 6 times. Films switch by nuclei and moving walls. That slope's relative changes, against those of coercive fields: the changes are 39% off; 12 of 14 go the right way. This met our marks."], "members": [{"member": "n = 0 (Al48N48)", "r²SCAN+rVV10": 519.0, "r²SCAN": 522.8, "PBEsol": 478.8, "LDA": 490.9, "HSE06": 514.1, "RPA@r²SCAN": 517.4}, {"member": "n = 4 (Al44In4N48)", "r²SCAN+rVV10": 554.3, "r²SCAN": 555.5, "PBEsol": 516.1, "LDA": 532.4, "HSE06": 548.3}, {"member": "n = 8 (Al40In8N48)", "r²SCAN+rVV10": 585.4, "r²SCAN": 582.8, "PBEsol": 549.7, "LDA": 569.4, "HSE06": 578.4}, {"member": "n = 16 (Al32In16N48)", "r²SCAN+rVV10": 590.6, "r²SCAN": 583.1, "PBEsol": 561.0, "LDA": 584.1, "HSE06": 582.6}], "agreement": {"margin": 2.0, "all methods": {"on_each_member's_sign": {"agree": 4, "disagree": 0}, "on_each_pair's_order": {"agree": 5, "disagree": 0, "too_close_to_tell": 1}}, "r²SCAN against r²SCAN+rVV10": {"on_each_member's_sign": {"agree": 4, "disagree": 0}, "on_each_pair's_order": {"agree": 5, "disagree": 0, "too_close_to_tell": 1}, "mean_difference": -1.28, "mean_absolute_difference_as_percent_of_the_mean_size": 0.7, "mean_absolute_difference_in_changes_between_members_as_percent_of_their_mean_size": 15.3}, "PBEsol against r²SCAN+rVV10": {"on_each_member's_sign": {"agree": 4, "disagree": 0}, "on_each_pair's_order": {"agree": 6, "disagree": 0}, "mean_difference": -35.9, "mean_absolute_difference_as_percent_of_the_mean_size": 6.4, "mean_absolute_difference_in_changes_between_members_as_percent_of_their_mean_size": 13.9}, "LDA against r²SCAN+rVV10": {"on_each_member's_sign": {"agree": 4, "disagree": 0}, "on_each_pair's_order": {"agree": 6, "disagree": 0}, "mean_difference": -18.1, "mean_absolute_difference_as_percent_of_the_mean_size": 3.2, "mean_absolute_difference_in_changes_between_members_as_percent_of_their_mean_size": 28.8}, "HSE06 against r²SCAN+rVV10": {"on_each_member's_sign": {"agree": 4, "disagree": 0}, "on_each_pair's_order": {"agree": 6, "disagree": 0}, "mean_difference": -6.47, "mean_absolute_difference_as_percent_of_the_mean_size": 1.2, "mean_absolute_difference_in_changes_between_members_as_percent_of_their_mean_size": 4.2}}}, {"quantity": "the barrier on the lowest free path found, in meV per formula unit", "methods_and_checks": ["DFT, from structures that the learned potential PET-MAD proposed. Each semilocal functional has its own relaxations, and any other method is a single point on those of r²SCAN+rVV10. A film is a bulk cell, strained from its own composition's stress-free wurtzite phase. A barrier is its top over the starting state, so it leaves out the larger climb from any lower structure on the way. On a free path the rows of atoms needn't reverse in step, so its barrier depends on the cell's size. The main method is r²SCAN+rVV10. The other methods have only the saddle that is highest in the main one. Barriers have no measured values. The nearest checks against measurements follow, for r²SCAN+rVV10. The steepest slope of a uniform reversal's energy against its polarisation, in stress-free cells, against alloy films' coercive fields: 4.0 times as large on 9 values (mark 50%). This missed our marks. In clamped AlScN it's 6 times. Films switch by nuclei and moving walls. That slope's relative changes, against those of coercive fields: the changes are 39% off; 12 of 14 go the right way. This met our marks."], "members": [{"member": "n = 0 (Al48N48)", "r²SCAN+rVV10": 101.4, "r²SCAN": 97.4, "PBEsol": 99.2, "LDA": 103.2, "HSE06": 98.3}, {"member": "n = 4 (Al44In4N48)", "r²SCAN+rVV10": 97.5, "r²SCAN": 92.9, "PBEsol": 95.7, "LDA": 99.8, "HSE06": 93.2}, {"member": "n = 8 (Al40In8N48)", "r²SCAN+rVV10": 101.7, "r²SCAN": 96.9, "PBEsol": 98.9, "LDA": 103.7, "HSE06": 97.3}, {"member": "n = 16 (Al32In16N48)", "r²SCAN+rVV10": 97.5, "r²SCAN": 90.8, "PBEsol": 96.1, "LDA": 101.9, "HSE06": 89.8}], "agreement": {"margin": 2.0, "all methods": {"on_each_member's_sign": {"agree": 4, "disagree": 0}, "on_each_pair's_order": {"agree": 2, "disagree": 1, "too_close_to_tell": 3}}, "r²SCAN against r²SCAN+rVV10": {"on_each_member's_sign": {"agree": 4, "disagree": 0}, "on_each_pair's_order": {"agree": 4, "disagree": 0, "too_close_to_tell": 2}, "mean_difference": -5.02, "mean_absolute_difference_as_percent_of_the_mean_size": 5.0, "mean_absolute_difference_in_changes_between_members_as_percent_of_their_mean_size": 50.3}, "PBEsol against r²SCAN+rVV10": {"on_each_member's_sign": {"agree": 4, "disagree": 0}, "on_each_pair's_order": {"agree": 4, "disagree": 0, "too_close_to_tell": 2}, "mean_difference": -2.05, "mean_absolute_difference_as_percent_of_the_mean_size": 2.1, "mean_absolute_difference_in_changes_between_members_as_percent_of_their_mean_size": 27.9}, "LDA against r²SCAN+rVV10": {"on_each_member's_sign": {"agree": 4, "disagree": 0}, "on_each_pair's_order": {"agree": 2, "disagree": 0, "too_close_to_tell": 4}, "mean_difference": 2.62, "mean_absolute_difference_as_percent_of_the_mean_size": 2.6, "mean_absolute_difference_in_changes_between_members_as_percent_of_their_mean_size": 49.1}, "HSE06 against r²SCAN+rVV10": {"on_each_member's_sign": {"agree": 4, "disagree": 0}, "on_each_pair's_order": {"agree": 4, "disagree": 0, "too_close_to_tell": 2}, "mean_difference": -4.88, "mean_absolute_difference_as_percent_of_the_mean_size": 4.9, "mean_absolute_difference_in_changes_between_members_as_percent_of_their_mean_size": 84.2}}}, {"quantity": "the polarisation that reverses by the layered hexagonal structure, in μC/cm²", "methods_and_checks": ["DFT, from structures that the learned potential PET-MAD proposed. Each semilocal functional has its own relaxations, and any other method is a single point on those of r²SCAN+rVV10. A film is a bulk cell, strained from its own composition's stress-free wurtzite phase. The nearest checks against measurements follow, for r²SCAN+rVV10. The polarisation, against the remanent one of AlScN, AlBN, AlYN, AlGdN, GaScN and ZnMgO films: 7% off on 15 values (mark 10%); the changes are 37% off; 6 of 6 go the right way. This met our marks."], "members": [{"member": "n = 0 (Al48N48)", "r²SCAN+rVV10": 139.8, "r²SCAN": 139.5, "PBEsol": 138.8, "LDA": 141.1}, {"member": "n = 4 (Al44In4N48)", "r²SCAN+rVV10": 137.3, "r²SCAN": 136.9, "PBEsol": 136.5, "LDA": 138.9}, {"member": "n = 8 (Al40In8N48)", "r²SCAN+rVV10": 135.1, "r²SCAN": 134.6, "PBEsol": 134.6, "LDA": 137.0}, {"member": "n = 16 (Al32In16N48)", "r²SCAN+rVV10": 130.3, "r²SCAN": 129.8, "PBEsol": 130.1, "LDA": 132.5}], "agreement": {"margin": 0.3, "all methods": {"on_each_member's_sign": {"agree": 4, "disagree": 0}, "on_each_pair's_order": {"agree": 6, "disagree": 0}}, "r²SCAN against r²SCAN+rVV10": {"on_each_member's_sign": {"agree": 4, "disagree": 0}, "on_each_pair's_order": {"agree": 6, "disagree": 0}, "mean_difference": -0.425, "mean_absolute_difference_as_percent_of_the_mean_size": 0.3, "mean_absolute_difference_in_changes_between_members_as_percent_of_their_mean_size": 2.3}, "PBEsol against r²SCAN+rVV10": {"on_each_member's_sign": {"agree": 4, "disagree": 0}, "on_each_pair's_order": {"agree": 6, "disagree": 0}, "mean_difference": -0.625, "mean_absolute_difference_as_percent_of_the_mean_size": 0.5, "mean_absolute_difference_in_changes_between_members_as_percent_of_their_mean_size": 8.8}, "LDA against r²SCAN+rVV10": {"on_each_member's_sign": {"agree": 4, "disagree": 0}, "on_each_pair's_order": {"agree": 6, "disagree": 0}, "mean_difference": 1.75, "mean_absolute_difference_as_percent_of_the_mean_size": 1.3, "mean_absolute_difference_in_changes_between_members_as_percent_of_their_mean_size": 9.8}}}]}